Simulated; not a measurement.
{"formula": "C13H14FNO7S", "space_group": "P2_1", "property": "effective masses", "method": {"name": "r²SCAN+rVV10 without spin–orbit coupling or phonons, as the bare bands' conductivity masses, averaged over each edge's carriers at 300 K", "program": "The DFT code and BoltzTraP2 26.3.1"}, "notes": ["A carrier's mass is the harmonic mean over directions.", "The distance to the next band is the least at one k-point, among the states within 0.1 eV of the edge.", "A density-of-states mass gives the effective density of states at 300 K, and can lie under the conductivity mass where a band isn't parabolic.", "Values are capped at 50 mₑ. A heavier mass is only rough, and the interpolation's noise can make it far too light.", "Coordinates of k are in the reciprocal axes of the conventional cell.", "The remaining notes are on the crystal's structure and ground state.", "In a crystal of molecules, the gap in r²SCAN+rVV10 was typically 35 to 45% narrower than by G₀W₀ in our tests."], "structure": {"cell": {"a": 6.487, "b": 12.396, "c": 8.456, "beta": 95.93}, "sites": [["C", "2a", 0.0902, 0, 0.1903], ["C", "2a", 0.1032, 0.025, 0.3498], ["C", "2a", 0.1098, 0.893, 0.1405], ["C", "2a", 0.1349, 0.9434, 0.4635], ["C", "2a", 0.1335, 0.8113, 0.2514], ["C", "2a", 0.144, 0.8352, 0.4142], ["C", "2a", 0.1615, 0.9695, 0.6327], ["C", "2a", 0.3264, 0.3948, 0.3718], ["C", "2a", 0.3386, 0.3071, 0.4745], ["C", "2a", 0.3437, 0.4999, 0.4282], ["C", "2a", 0.3665, 0.3246, 0.6374], ["C", "2a", 0.3739, 0.518, 0.5913], ["C", "2a", 0.3837, 0.4298, 0.6919], ["H", "2a", 0.0837, 0.1071, 0.3888], ["H", "2a", 0.1083, 0.8747, 0.015], ["H", "2a", 0.1464, 0.7279, 0.2153], ["H", "2a", 0.172, 0.7869, 0.6253], ["H", "2a", 0.1709, 0.3205, 0.1767], ["H", "2a", 0.1971, 0.0838, 0.7835], ["H", "2a", 0.2546, 0.4441, 0.1379], ["H", "2a", 0.3263, 0.2257, 0.4281], ["H", "2a", 0.289, 0.7182, 0.8828], ["H", "2a", 0.3301, 0.5675, 0.3465], ["H", "2a", 0.3742, 0.2582, 0.721], ["H", "2a", 0.3854, 0.5988, 0.6401], ["H", "2a", 0.4208, 0.3348, 0.161], ["H", "2a", 0.511, 0.6709, 0.9342], ["O", "2a", -0.0011, 0.701, 0.8649], ["O", "2a", 0.1313, 0.5691, 0.0633], ["O", "2a", 0.1716, 0.8994, 0.7375], ["O", "2a", 0.166, 0.7539, 0.5179], ["O", "2a", 0.1784, 0.0732, 0.6651], ["O", "2a", 0.235, 0.1138, 0.9672], ["O", "2a", 0.4347, 0.7237, 0.8665], ["N", "2a", 0.2923, 0.3743, 0.2009], ["S", "2a", 0.0447, 0.1025, 0.0477], ["F", "2a", 0.4096, 0.4467, 0.8502]], "relaxed_in": "r²SCAN+rVV10", "starting_structure": "a measured one from the Crystallography Open Database"}, "values": {"electron_mass_mₑ": 11, "electron_masses_by_direction_mₑ": {"at 13° from [10−1]": 7.2, "at 22° from the normal to the bc plane": 8.8, "along b": "over 50"}, "electron_density_of_states_mass_mₑ": 8.6, "effective_density_of_conduction_states_at_300_K_per_cm3": 6.3e+20, "conduction_bottom_at": "zone-boundary point k = (0.5, 0, −0.5)", "distance_to_the_next_conduction_band_eV": 0.0, "hole_mass_mₑ": 48, "hole_masses_by_direction_mₑ": {"at 2° from the normal to the bc plane": 26, "along b": "over 50", "at 2° from c": "over 50"}, "hole_density_of_states_mass_mₑ": 16, "effective_density_of_valence_states_at_300_K_per_cm3": 1.5e+21, "valence_top_at": "Γ", "distance_to_the_next_valence_band_eV": 0.0}, "ground_state": {"method": "r²SCAN+rVV10", "program": "dft", "energy_above_hull_meV_per_atom": 184, "magnetic_order": "none"}, "notes_on_the_results": {"notes": ["Electrons, whose edge lies at the zone-boundary point k = (0.5, 0, −0.5): 7.16 mₑ at 13° from [10−1], 8.76 at 22° from the normal to the bc plane and 59 along b, with a harmonic mean of 11.1. Their density-of-states mass, with all bands and valleys, is 8.57 mₑ. At the edge's own wavevector, the next band lies 0.02 eV higher. Among the states within 0.1 eV of the edge, that vertical distance falls to zero.", "Holes, whose edge lies at Γ: 25.6 mₑ at 2° from the normal to the bc plane, 70 along b and 110 at 2° from c, with a harmonic mean of 48.0. Their density-of-states mass, with all bands and valleys, is 15.6 mₑ. At the edge's own wavevector, the next band lies 0.03 eV lower. Among the states within 0.1 eV of the edge, that vertical distance falls to zero.", "The remaining notes are on the crystal's structure and ground state.", "Its volume ends 6% smaller than in the measured structure from which it began. The calculation leaves out thermal and zero-point expansion."], "on_the_method": {"known_error": "We have no test on crystals of molecules or on bands as narrow as its electrons' and holes', whose masses depend strongly on the functional, and whose real carriers often hop as small polarons."}}, "run_times": {"this_property": ["r²SCAN+rVV10 single point with band energies, 4 runs (74 atoms, 20 k-points): from 42 s (bands at 30 k-points) to 7.4 min (bands at 320 k-points) on 16 vCPUs (Intel Xeon), summing to 14 min.", "BoltzTraP2, band interpolation and Boltzmann transport (74 atoms, 6 bands, 80 irreducible k-points): 3 s on 4 vCPUs (AMD EPYC).", "Together these used 3.7 vCPU-hours."]}}